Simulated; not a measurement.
{"formula": "MgGaAl", "space_group": "P-6m2", "property": "orbital make-up of the electronic states", "method": {"name": "r²SCAN, with Löwdin's projections of the states", "program": "our DFT code", "known_error": "In our tests on 61 crystals, our DFT code and VASP agreed within 0.05 eV on a centre and 1 point on a share nine times in ten, but another choice of orbitals often changes a share by 10 to 60% of itself, and typically moves a centre by 0.1 eV, or by 0.3 for an early metal's d and 0.7 for a metal's p."}, "notes": ["Our DFT code projects the states on free atoms' orbitals, made orthogonal by Löwdin's method, and our own script averages over energy, so counts and shares are approximate.", "A shell's centre is the mean energy of the middle 80% of its filled states, over all its element's atoms, and its marks are the means around their 10% and 90% points. Its count includes its share of the bonds, so a formally empty shell has one too.", "Energies are from the Fermi level, and states are counted down to −17 eV. A shell may have gaps between its marks, so its centre is a mean and needn't be a level. Weight in a distant band can pull a mark far out, and the centre too.", "Densities of states are of both spins, and are converged to about 5%, except beside narrow peaks and in dips. Those at the Fermi level are averaged over about 0.1 eV, so beside a steep edge they take in its tail.", "The rest of the states lies in shells that aren't named, such as most elements' outer s, or in no orbital, as between the atoms. Most metals' empty p shells aren't projected on, so their neighbours' counts and shares take in part of that weight."], "caution": "The crystal's structure or ground state is in some doubt; see the notes after the results.", "structure": {"cell": {"a": 4.549, "c": 3.026}, "sites": [["Mg", "1a", 0, 0, 0], ["Ga", "1d", "1/3", "2/3", 0.5], ["Al", "1f", "2/3", "1/3", 0.5]], "relaxed_in": "r²SCAN", "starting_structure": "a calculated one from the Alexandria database"}, "values": {"filled_shells": {"Ga 4s": {"electrons_per_atom": 1.3, "centre_eV": -6.22, "lower_mark_eV": -9.6, "upper_mark_eV": -1.2}, "Ga 4p": {"electrons_per_atom": 2.6, "centre_eV": -3.6, "lower_mark_eV": -7.6, "upper_mark_eV": -0.7}, "Al 3p": {"electrons_per_atom": 2.4, "centre_eV": -3.75, "lower_mark_eV": -8.3, "upper_mark_eV": -0.7}}, "states_at_the_fermi_level_per_eV_per_atom": 0.32, "mean_states_per_eV_per_atom_in_ranges_from_the_fermi_level": {"−1.5 to 0 eV": 0.35, "−0.3 to 0 eV": 0.31, "0 to 0.3 eV": 0.31, "0 to 1.5 eV": 0.36}, "shares_at_the_fermi_level_percent": {"Ga 4p": 34, "Al 3p": 33, "Ga 4s": 9, "the rest": 24}, "states_at_the_fermi_level_per_eV_per_atom_of_its_element": {"Ga 4s": 0.087, "Ga 4p": 0.32, "Al 3p": 0.31}}, "ground_state": {"method": "r²SCAN", "program": "our DFT code", "energy_above_hull_meV_per_atom": 75, "magnetic_order": "none"}, "notes_on_the_results": {"notes": ["Within 1.5 eV of the Fermi level the density of states, per eV and atom and averaged over about 0.1 eV, is highest (0.42) at +1.45 eV. Within 1.5 eV of the Fermi level it is lowest (0.30) at −0.05 eV.", "The remaining notes are on the crystal's structure and ground state.", "The crystal lies 75 meV per atom above another structure of this formula, one from Alexandria in space group Pnma."]}, "run_times": {"this_property": ["Our DFT code, r²SCAN single point with density of states (3 atoms, 972 k-points, 6,358-point k-mesh for the density of states): 20 s on 4 vCPUs (Intel Xeon)."]}}